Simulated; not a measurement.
{"formula": "Cs2MgPuBr6", "space_group": "Fm-3m", "property": "refractive index and optical absorption", "method": {"name": "r²SCAN+rVV10 by independent particles, moved to HSE06's gap, without excitons, local fields, phonons or spin–orbit coupling", "program": "dft", "known_error": "In our test on PbTe, whose gap spin–orbit coupling nearly closes, this method falsely made it a solar cell of 28% efficiency."}, "notes": ["Spin–orbit coupling, which is left out, splits a partly filled f shell, and may change the gap and this spectrum markedly.", "The onsets share the error of HSE06's gap. We have no test on such magnets, and in our tests on four magnetic dioxides of actinides HSE06 missed the measured gap by 0.3 eV on average.", "The remaining notes are on the crystal's structure and ground state.", "A partly filled 5f shell has several states in r²SCAN, and a calculation can end in one that is up to 0.1 eV per atom above the lowest, with another gap and another ranking of the magnetic orders. In our tests, r²SCAN put plutonium's dihalides, Pu₂Cl₅ and Pu₂Br₅ 50 to 150 meV per atom below mixtures of the metal and the trihalide. That is doubtful, since a study of the phase diagram of Pu and PuCl₃ found no lower chloride (Los Alamos report LADC-5728).", "r²SCAN puts the filled 5f levels of plutonium too high and the empty ones too low, so the real gap may be much wider than r²SCAN's, as it was by 1.5 to 2 eV in our tests of three dioxides.", "With spin–orbit coupling a gap in r²SCAN+rVV10 is usually too narrow, so it needn't be nearer the real one than the gap without.", "r²SCAN+rVV10 can choose the wrong magnetic order, or give one to a crystal that really has none."], "caution": "Some of these results are doubtful; see the notes after them.", "structure": {"cell": {"a": 11.189}, "sites": [["Cs", "8c", 0.25, 0.25, 0.25], ["Mg", "4a", 0, 0, 0], ["Pu", "4b", 0.5, 0.5, 0.5], ["Br", "24e", 0.237, 0, 0]], "relaxed_in": "r²SCAN+rVV10", "starting_structure": "a calculated one from the Alexandria database"}, "values": {"refractive_index_at_long_wavelengths": 1.89, "electronic_permittivity": 3.57, "refractive_index_at_589_nm": 2.08, "abbe_number": null, "onset_of_direct_absorption_at_1_per_μm_eV": 1.38, "onset_above_band_gap_eV": 0.06, "onset_of_direct_absorption_at_10_per_μm_eV": 2.28, "direct_absorption_at_589_nm_per_μm": 5.0, "efficiency_of_an_ideal_solar_cell_0.5_μm_thick_by_direct_absorption_percent": 28.6}, "ground_state": {"method": "r²SCAN+rVV10", "program": "dft", "energy_above_hull_meV_per_atom": 28, "magnetic_order": "ferromagnetic"}, "notes_on_the_results": {"notes": ["Spin–orbit coupling takes much of r²SCAN+rVV10's gap, so this spectrum, which lacks it, may be far from the real one.", "Every transition is moved up by 1.10 eV, which makes the least direct gap 1.35 eV, as in HSE06. The band gap in HSE06 is 1.32 eV, and without phonons nothing is absorbed between the two.", "The transition across r²SCAN+rVV10's least direct gap, at Γ, is weak: its Kane energy 2|p|²/m is 0.18 eV, as a mean over polarisations. That is summed over the 2 transitions within about 0.03 eV of the lowest. No transition at that point up to 3.0 eV higher has a mean Kane energy of 1 eV.", "Some polarisation reaches 1 per μm at 1.36 eV, and at 1.73 eV all of them do, a spread of 0.37 eV.", "Up to 8 eV, the mean ε₂, smoothed by 0.1 eV, has peaks of 1.5 at 2.3 eV and 1.4 at 2.8 eV.", "Light of 589 nm lies above the direct gap, so the index there is the real part of a complex one, which we haven't tested and which can change fast with the wavelength. The mean index doesn't rise from 656 nm to 486, where it is 1.99 and 1.84, so it has no Abbe number.", "The mean indices, the absorption, its onsets and the efficiency are from n and k averaged over the three principal polarisations, whose permittivities are the eigenvalues of the complex tensor. The electronic permittivity is the mean of those eigenvalues in the static limit, and so needn't be the mean index squared. At 589 nm the three polarisations have indices of 2.07, 2.08 and 2.08, and coefficients 4πk/λ of 5.3, 4.8 and 4.8 per μm. The onsets that are given for single polarisations are for linear ones, which needn't be these. Where the polarisations differ much, a real film or powder can be far from their mean, depending on its grains' size and orientation.", "Sunlight (AM1.5G) offers 35.4 mA/cm² above the band gap of 1.32 eV, of which a film 500 nm thick on a mirror, with no reflection at its front, absorbs 30.4. With only the radiative loss of a perfect absorber with that gap, a film's efficiency would be 28.6%. That is as uncertain as the absorption near the edge.", "The shift exceeds the gap that it corrects, so the strength of the absorption near the edge is uncertain. Where that absorption is strong, the index is uncertain too, even at long wavelengths. A first run for the spectrum, which isn't listed, settled in another electronic state. It was repeated from the ground state's saved density, and its time includes finding that density again. That density is from an SCF without the optical output, with a smearing of 0.05 eV, starting moments of up to 5.52 μB (the ground state's reach 5.52) and the setting mixing: {negative_modes: turned}. The listed iterations are the optical run's alone. In a magnet one shift for all transitions is crude, and those within an ion's own shell, which colour many such crystals, are missing. Its magnetic order, with its orbitals, has less symmetry than the given structure, and so adds to any difference between polarisations. Domains, or warmth, would average that part out. With Pu, spin–orbit coupling could lower the edge by anything from almost nothing to about 1.2 eV, and no value from this spectrum is corrected for that. If p, d or f levels of Pu form a band edge, spin–orbit coupling mixes them, which can brighten a weak or forbidden transition, though not one that parity forbids, and can shrink the spread between polarisations. r²SCAN+rVV10 misplaces the f levels of Pu, so the transitions from or to them are unreliable.", "The order of its orbitals, or a slight distortion, splits polarisations that the given structure makes alike, so the spread of the onsets is unsure, and the birefringence may owe something to that order.", "The remaining notes are on the crystal's structure and ground state.", "The ground state's moments on plutonium are the spins alone, without the orbital moments that spin–orbit coupling brings. The real moments on plutonium, and their order, may be quite different, or they may vanish."]}, "run_times": {"this_property": ["HSE06 single point with band energies, 2 runs (10 atoms, 3×3×3 k-mesh, bands at 3 k-points, spin-polarised): 1.7 to 2.7 min each on 16 vCPUs (Intel Xeon).", "PBEsol+U single point, 2 runs (10 atoms, 2×2×2 k-mesh, spin-polarised): 12 to 15 s each on 4 vCPUs (Intel Xeon).", "PBEsol+U search for the lowest filling of the orbitals (10 atoms, 2×2×2 k-mesh, spin-polarised, light settings): 36 s on 4 vCPUs (Intel Xeon).", "r²SCAN+rVV10 single point with independent-particle optics, 2 runs (10 atoms, 5×5×5 k-mesh, spin-polarised): 44 s (1 k-point for the optics, 26 empty bands) and 4.5 min (72 empty bands, k·p interpolation between the k-points) on 16 vCPUs (Intel Xeon).", "Together these used 2.6 vCPU-hours."]}}